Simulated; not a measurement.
{"property": "binding of a point defect to a dislocation", "host": "InP", "host_structure": "zinc-blende", "dislocation": "Lomer edge dislocation", "burgers_vector": "1/2⟨110⟩, 4.18 Å long", "line": "⟨110⟩", "glide_plane": "{001}", "core": "P core", "form": "5/7 ring (rings as seen along the line)", "defect": "Mg in place of In", "series": ["Substitutes for In, and its vacancy, at the Lomer edge dislocation (P core) in InP, by defect", "Mg in place of In at the dislocations of InP, by dislocation"], "definition": "The defect's energy in the perfect crystal less that at its best place found at the core, each over the same cell without it, so that a positive value means attraction. The defect is defined by the atoms added and removed, and may take any shape. The main value has the Fermi level at the middle of each method's own gap, and on each side the charge that HSE06 makes stable there, among those found. The cores' own bands keep their filling.", "cell": "A periodic cell of 560 atoms, 16.7 Å long along the line, has two straight dislocations of opposite sign. Each lies 21 Å from the nearest other, and the cell was strained to cancel its mean stress, except along the line. The two cores are chemically unlike, and can carry opposite charges, which shifts each one's electrostatic potential. One dislocation takes the defect.", "method": "Plane-wave PAW DFT in our DFT code, at 0 K, with no vibrations or spin–orbit coupling. Every run has a cutoff of 330 eV (the middle of its fade, and below the program's default for many elements) and Gaussian smearing of 0.01 eV. r²SCAN relaxed the structures, at its own lattice. The values in HSE06 and a dielectric-dependent r²SCAN hybrid (10.3% exact exchange, which is 1/ε∞ in r²SCAN) are single points on those. Each supercell's energy follows our DFT code's search for lower electronic states, magnetic ones included. The reference is a perfect supercell of 576 atoms with the same length along the line. Forces are under 0.02 eV/Å, at the k-point (¼, ¼, ¼). Charged cells have Kumagai and Oba's correction, with r²SCAN's static permittivity (a mean of 12.7), and the two cells are aligned by the potential at the atoms farthest from the cores. A charge counts only where our own test finds its carriers bound to the defect, and not spread through the cell or along a core. A carrier that only a hybrid's own relaxation would trap is missed.", "search": "At the core the learned potential PET-MAD made 55 relaxations, from unlike sites and from random leaps. At each charge of the main search another learned potential relaxed 34 starts. DFT relaxed 12 structures: the lowest of those and some sites picked for their strain or bonding, and at other charges its own lowest and some with a bond opened. The perfect crystal was searched likewise, with 3 in DFT.", "known_errors": "This kind of calculation missed its small check against measurements. In Si, r²SCAN binds neutral O 44% and neutral B 90% more strongly than measured, and neutral Au 53% more weakly, though measurements average over sites. A weaker check of sites, mostly against images of nitride alloys, passed with 9 of 10: in eight cases in GaN, AlN and diamond (four from one experiment) r²SCAN puts the solute on the observed side of the core, as its size alone would, and in GaN it picks the dislocation that gathers more Al, but not the one that gathers more Mg. Binding energies in other hosts, and the charge levels, are unchecked. In 15 repeats, a cell with 1.8 times the atoms changed r²SCAN's binding by 0.025 eV (3%) on average, and by up to 0.08 eV (20%) for a charged dopant in GaAs. In 5, a longer line changed it by 0.016 eV (1%) on average. In 29 random cases, two searches from different seeds, one twice as wide and neither with exchanges of atoms, gave main values within 0.05 eV in 25. For a vacancy and an interstitial in SiC they differed by 0.6 and 0.7 eV (19 and 66%). In 6 cases the energy at some charge differed by over 0.1 eV, so the other charges and the levels are less sure. On 67 bindings in 14 semiconductors, r²SCAN in VASP differed by 0.024 eV (2%) on average, and at most by 0.18 eV (43%), for Cu in InP. That leaves out five in which VASP ended in another spin state, and those in which it gave no value. In 58 tests of r²SCAN, PBEsol and RPBE on small cells, these settings gave forces within 0.5% of those at 600 eV with the default cores.", "doubts": ["A charged defect's binding here includes the electrostatic potential of a charged line, which depends on the distance to the other core, and in a real crystal on its screening.", "Some of these results are doubtful; see the notes after them."], "charge": {"at_the_core": -1, "in_the_perfect_crystal": -1}, "binding_energy_eV": {"r²SCAN": 0.6, "HSE06": 0.64, "dielectric-dependent r²SCAN hybrid": 0.65}, "agreement": "All find attraction. They span 0.05 eV, or 8% of their mean size.", "by_charge": {"+1": {"r²SCAN at the core": "leaves holes in a band", "r²SCAN in the perfect crystal": "leaves holes in a band"}, "0": {"r²SCAN at the core": "changes the other dislocation's bonds, probably by passing carriers to it", "r²SCAN in the perfect crystal": "leaves holes in a band"}, "−1": {"r²SCAN at the core": "4 P at 2.58–2.72 Å, 0.0 μB", "r²SCAN in the perfect crystal": "4 P at 2.53 Å, 0.0 μB", "binding_eV": {"r²SCAN": 0.6, "HSE06": 0.64}}}, "charge_levels": {"about": "Transitions between the charges that count, in eV above the perfect crystal's valence edge, so with no shallow, hydrogen-like ones. HSE06 has only the charges that r²SCAN makes stable, or nearly so, in or near its gap, at the core or in the crystal. The core's are given only within the window in which the clean core stays neutral, as judged by the clean array's bands and by opening a bond to trap two carriers.", "r²SCAN": {"crystal's_gap": 1.03, "in_the_perfect_crystal": "none found", "window": [0.37, 0.61], "at_the_core": "none found", "binding_eV_with_the_Fermi_level_at_the_window's_ends": [0.6, 0.6]}, "HSE06": {"crystal's_gap": 1.36, "in_the_perfect_crystal": "none found", "window": [0.44, 0.91], "at_the_core": "none found", "binding_eV_with_the_Fermi_level_at_the_window's_ends": [0.64, 0.64]}}, "by_place": {"about": "r²SCAN's binding at each unlike place that it relaxed, with the charge −1 there and in the perfect crystal. ", "columns": ["x from the core's middle (Å)", "y", "the clean site's volume (% over the crystal's)", "nearest atoms", "binding (eV)"], "rows": [[0.0, -4.6, 14.6, "4 P at 2.58–2.72 Å", 0.6], [2.7, -1.7, 7.1, "4 P at 2.55–2.71 Å", 0.55], [-5.6, 1.1, -0.1, "4 P at 2.45–2.60 Å", 0.3], [-1.8, 1.6, -5.1, "4 P at 2.43–2.55 Å", 0.22], [-10.3, 7.1, -0.2, "4 P at 2.49–2.55 Å", 0.03, "between the dislocations"], [0.0, 4.7, -8.1, "4 P at 2.43–2.44 Å", 0.0]]}, "structures_in_r²SCAN": {"about": "Of the main states. Atoms are given in Å from the guest, with z along the line, and at the core y normal to {001}. The crystal's nearest neighbours are 2.56 Å apart. A Löwdin charge depends on its basis, and suits only a comparison of the two places.", "clean_core": {"period_ang": 4.18, "in_8.35_ang_of_line": {"rings_of_3_4_5_or_7_atoms": {"5": 4, "7": 4}, "atoms_without_their_four_usual_neighbours": {"P bonded to 3 In and 1 P": 4}}, "shortest_and_longest_bonds_ang": {"In–P": [2.47, 2.72], "P–P": [2.23, 2.23]}, "least_and_greatest_bond_angle_deg": [92, 129]}, "at_the_core": {"ang_from_the_core's_middle": 4.6, "side": "away from the extra half-plane (stretched)", "clean_site's_Voronoi_volume_percent_over_the_crystal's": 14.6, "clean_site's_neighbours": {"P": 4}, "electron's_potential_energy_at_the_clean_site_over_the_far_atoms'_eV": -0.59, "nearest_atoms": "4 P at 2.58–2.72 Å", "ang_off_its_site": 0.03, "host_atoms_that_moved_over_0.3_bonds": 0, "Lowdin_charge_e": 1.41, "moment_added_to_the_cell_muB": 0.0, "charge_correction_eV": 0.05, "atoms": ["Mg 0.00 0.00 0.00", "P 0.00 -1.57 2.05", "P 0.00 -1.57 -2.05", "P 2.34 1.37 0.00", "P -2.35 1.37 0.00", "In 0.00 -0.07 4.14", "In 0.00 -0.07 -4.14", "In 2.07 -3.15 2.09", "In -2.07 -3.15 2.09", "In 2.07 -3.15 -2.10", "In -2.07 -3.15 -2.10", "In 4.42 -0.15 0.00", "In -4.42 -0.15 0.00", "In 2.75 2.82 2.06", "In 2.75 2.82 -2.06", "In -2.75 2.82 2.06", "In -2.75 2.82 -2.06"]}, "in_the_perfect_crystal": {"nearest_atoms": "4 P at 2.53 Å", "ang_off_its_site": 0.01, "host_atoms_that_moved_over_0.3_bonds": 0, "Lowdin_charge_e": 1.43, "moment_added_to_the_cell_muB": 0.0, "charge_correction_eV": 0.05, "atoms": ["Mg 0.00 0.00 0.00", "P 1.19 -0.84 2.06", "P 1.19 -0.84 -2.06", "P -2.38 -0.84 0.00", "P 0.00 2.53 0.00", "In -2.42 -3.37 0.00", "In 0.03 -0.01 4.15", "In -3.60 -0.02 2.06", "In -3.60 -0.01 -2.06", "In 1.21 -3.37 2.10", "In 1.21 -3.37 -2.10", "In 0.03 -0.01 -4.15", "In -1.18 3.41 -2.05", "In -1.18 3.41 2.06", "In 3.58 -0.02 -2.10", "In 3.58 -0.01 2.10", "In 2.37 3.41 0.00"]}}, "notes_on_the_results": {"doubts": ["So whatever happens over about 5 Å from a core may owe more to the cell than to a lone dislocation."]}, "run_times": ["r²SCAN relaxation of the host alone in the dipole's cell, with a search for lower electronic states, in our DFT code (560 atoms): 52 s on one H200.", "a search of a defect's sites and shapes, with the learned potential PET-MAD, 2 runs (560 to 576 atoms): 186 to 191 s each on 16 vCPUs (AMD EPYC).", "r²SCAN relaxation of the defect in the dipole's cell, with a search for lower electronic states, in our DFT code, 12 runs (560 atoms): 49 to 619 s each on one H100.", "relaxations with a learned potential, and not DFT, 6 runs (560 to 576 atoms): 3 to 6 s each on one shared H100.", "HSE06 single point of the defect in the dipole's cell, with a search for lower electronic states, in our DFT code (560 atoms): 127 s on one H100.", "HSE06 single point of the host alone in the dipole's cell, with a search for lower electronic states, in our DFT code (560 atoms): 99 s on one H200.", "r²SCAN relaxation of carriers that the clean core traps, in the dipole's cell, with a search for lower electronic states, in our DFT code, 2 runs (560 atoms): 76 to 107 s each on one H200.", "dielectric-dependent r²SCAN hybrid single point of the defect in the dipole's cell, with a search for lower electronic states, in our DFT code (560 atoms): 140 s on one H100.", "dielectric-dependent r²SCAN hybrid single point of the host alone in the dipole's cell, with a search for lower electronic states, in our DFT code (560 atoms): 132 s on one H200.", "r²SCAN relaxation of the host alone in the perfect supercell, with a search for lower electronic states, in our DFT code (576 atoms): 46 s on one H100.", "r²SCAN relaxation of the defect in the perfect supercell, with a search for lower electronic states, in our DFT code, 3 runs (576 atoms): 54 to 100 s each on one H100.", "HSE06 single point of the defect in the perfect supercell, with a search for lower electronic states, in our DFT code (576 atoms): 132 s on one H100.", "HSE06 single point of the host alone in the perfect supercell, with a search for lower electronic states, in our DFT code (576 atoms): 111 s on one H200.", "dielectric-dependent r²SCAN hybrid single point of the defect in the perfect supercell, with a search for lower electronic states, in our DFT code (576 atoms): 166 s on one H100.", "dielectric-dependent r²SCAN hybrid single point of the host alone in the perfect supercell, with a search for lower electronic states, in our DFT code (576 atoms): 148 s on one H200."]}